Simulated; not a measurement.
{"material": "amorphous Hf₅₉Si₂₃Y₁₈ oxide", "nominal_atomic_percent": {"Hf": 20.27, "O": 65.64, "Si": 7.9, "Y": 6.19}, "how_its_cells_were_made": "The learned potential PET-MAD-S 1.6 cooled 6 melts of about 98 atoms (starting temperature 4400 to 4500 K) at 97 to 290 K/ps, with its pressure corrected to DFT's, to 45% of their starting temperature, and then to 300 K in a few ps. VASP, in r²SCAN+rVV10 without spin, then relaxed each glass's atoms and volume at 0 K. Springs kept the hot anions from pairing. So fast a quench leaves more disorder than a real glass has, and the composition may really crystallise or unmix.", "cell": "Number 3 of 6. One cell's values scatter about the glass's.", "atoms_in_the_cell": {"Hf": 20, "O": 65, "Si": 8, "Y": 6}, "structure": {"method": "A learned potential's quench, last relaxed in r²SCAN+rVV10 by our DFT code.", "cubic_cell_side_angstrom": 10.795, "positions_angstrom": {"Hf": [[1.35, 3.9, 1.85], [2.32, 5.45, 4.65], [5.67, 0.39, 4.88], [7.36, 1.01, 9.07], [8.26, 4.07, 8.43], [0.06, 3.29, 5.59], [3.33, 8.49, 5.42], [7.09, 7.07, 6.99], [1.25, 9.41, 3.15], [9.74, 6.22, 3.42], [0.62, 7.06, 0.54], [4.01, 1.32, 1.82], [5.23, 5.29, 8.99], [0.16, 2.54, 9.04], [5.19, 9.15, 9.09], [2.25, 8.2, 8.38], [6.2, 3.26, 0.38], [7.32, 10.33, 1.15], [8.69, 5.36, 0.6], [4.04, 1.88, 8.66]], "O": [[0.23, 7.89, 2.29], [1.95, 9.91, 5.03], [0.89, 6.56, 8.88], [8.16, 10.13, 9.99], [6.13, 4.75, 4.1], [5.43, 0.32, 8.79], [5.81, 9.17, 0.28], [6.72, 5.15, 7.46], [8.93, 7.19, 7.66], [4.78, 5.02, 0.34], [7.12, 5.06, 10.09], [2.18, 1.37, 9.08], [6.86, 0.77, 6.65], [4.22, 1.35, 6.4], [1.53, 3.93, 8.83], [9.81, 1.75, 4.86], [0.7, 9.26, 7.73], [8.17, 6.28, 2.23], [8.09, 9.1, 2.56], [0.67, 6.51, 4.51], [8.82, 0.81, 1.93], [9.05, 7.66, 4.71], [3.37, 7.3, 0.91], [10.57, 5.35, 1.67], [9.69, 4.16, 9.89], [5.1, 3.06, 2.3], [4.17, 3.78, 8.29], [3.94, 8.88, 7.35], [3.04, 5.12, 2.5], [10.25, 9.82, 4.17], [3.96, 3.49, 4.78], [5.77, 0.1, 2.45], [5.21, 6.61, 2.58], [0.54, 0.02, 1.84], [9.47, 4.46, 4.33], [1.74, 1.9, 5.34], [3.93, 1.16, 3.94], [5.79, 7.22, 8.6], [3.33, 9.38, 9.7], [9.56, 7.08, 10.61], [7.76, 3.68, 1.49], [0.22, 1.98, 7.22], [10.48, 2.67, 1.93], [6.85, 9.11, 7.37], [1.49, 4.68, 6.24], [6.57, 7.11, 5.06], [0.84, 8.78, 10.31], [2.78, 8.11, 3.45], [6.98, 1.37, 0.22], [8.86, 2.17, 8.52], [10.6, 1.15, 10.54], [6.46, 2.92, 9.09], [7.71, 9.99, 4.95], [3.02, 10.32, 1.78], [4.95, 9.39, 4.57], [3.32, 6.19, 8.95], [6.46, 2.24, 4.31], [9.69, 4.4, 7.04], [2.29, 2.22, 1.42], [1.76, 5.28, 0.17], [4.47, 1.96, 10.74], [1.25, 3.91, 3.8], [2.1, 7.28, 6.51], [9.15, 10.31, 7.28], [4.15, 6.41, 4.98]], "Si": [[4.02, 5.96, 1.49], [1.96, 5.36, 9.33], [7.74, 10.23, 6.58], [5.37, 3.37, 3.88], [10.29, 1.16, 1.37], [8.79, 9.11, 4.0], [3.3, 2.0, 5.22], [5.56, 6.26, 4.17]], "Y": [[1.82, 10.71, 10.69], [0.02, 6.39, 6.68], [0.25, 0.12, 6.08], [8.57, 2.67, 3.37], [9.68, 8.8, 9.05], [4.56, 8.82, 2.19]]}}, "density": {"method": "The volume that VASP's r²SCAN+rVV10 gave after the learned potential's quench.", "known_error": "It was 4% from the measured density (root mean square) in 45 oxide glasses and dense films.", "g_per_cm3": 7.09}, "thermal_conductivity": {"method": "Calculated by the harmonic theory of Allen and Feldman, in r²SCAN+rVV10 without spin, by our plane-wave PAW DFT code. That relaxed the cell's atoms again at its volume, to 0.003 eV/Å, and found its force constants by perturbation theory, at 500 eV and Γ. They were interpolated to 4×4×4 wavevectors, with the long-ranged forces of the Born charges. A mode's diffusivity sums its couplings to the others by the heat flux, and we gave that sum's delta function a Gaussian's standard deviation of 1.2 meV, which is four spacings of the lower half of the modes. The modes have Bose–Einstein statistics, and the structure is frozen at every temperature. Anharmonicity, the long free paths of sound waves, any electrons' heat and a film's interfaces are left out.", "known_error": "It usually reads low, and it failed its check on films. For about 55 bulk oxide glasses at room temperature, it gave a median 0.8 of the measured value, and 0.65 to 1.1 for eight in ten. About a quarter of those were measured as diffusivities, which we multiplied by our own heat capacities. For 19 oxide and nitride films the median was 0.8 too, but that range was 0.5 to 1.6, and it predicted the changes between one laboratory's films no better than assuming none. In–Zn and In–Ga–Zn oxides read 0.45 to 0.75, and no oxide of Hf or Zr could be checked. Other temperatures are nearly unchecked, and the cold values can be much lower still, as Si₃N₄'s was at 100 K.", "at_300_k_w_per_m_k": 0.744, "along_x_y_and_z_at_300_k_w_per_m_k": [0.72, 0.762, 0.749], "by_temperature_w_per_m_k": {"100 K": 0.37, "150 K": 0.51, "200 K": 0.614, "250 K": 0.69, "300 K": 0.744, "400 K": 0.812, "500 K": 0.85, "600 K": 0.874}}, "dielectric_response": {"method": "Perturbation theory in r²SCAN+rVV10 by our DFT code, on a shifted 2×2×2 mesh, with the ions' part from the harmonic modes at Γ. One soft mode can dominate that part in a cell.", "known_error": "These weren't themselves checked against measurements. In 356 oxide cells both constants were a median 2% above those of a method in VASP, whose static constant erred by about 25% against measured oxides. That one was 1.6 to 1.8 times too high for five of nine films with much La or Zr, and only 0.4 to 0.6 of the four highest measured constants, those of Nb₂O₅, SrTa₂O₆, LaLuO₃ and a bismuth borate.", "electronic_dielectric_constant": 3.77, "static_dielectric_constant": 15.6, "mean_born_charges_e": {"Hf": 4.78, "O": -2.25, "Si": 3.45, "Y": 3.87}}, "notes_on_the_results": {"remarks": ["1 of the 6 melts showed Bragg peaks at first, and ended amorphous only when cooled again, faster."]}, "run_times": ["r²SCAN+rVV10 relaxation, perturbation theory with a field and Allen–Feldman sums in our DFT code (99 atoms): 858 s on 16 vCPUs (AMD EPYC)."]}